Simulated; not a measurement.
{"formula": "K4PdO4", "space_group": "I4/m", "property": "plasma frequency and Fermi velocity", "method": {"name": "r²SCAN", "program": "The DFT code and BoltzTraP2 26.3.1", "known_error": "In our tests on 28 metals, its plasma frequencies missed the measured ones by 13% in the median and were mostly too high, most of all in the magnets Fe and FeSn, at 1.7 and 2.6 times the measured."}, "notes": ["BoltzTraP2 interpolated the bands from 537 irreducible k-points. The sums over the Fermi surface are at 300 K, without spin–orbit coupling. The plasma frequency is Drude's, unscreened. All electrons are taken to have one mean free path λ, which isn't calculated. Correlations that make electrons heavier are left out.", "These are the figures of the magnetic order that is given, and can change much with that order.", "The remaining notes are on the crystal's structure and ground state.", "Without a U, r²SCAN can turn an insulating oxide or halide with moments into a metal.", "r²SCAN can give a metal moments that are too large, or that the real one lacks, and can choose the wrong order."], "caution": "Some of these results are doubtful; see the notes after them.", "structure": {"cell": {"a": 7.82, "c": 5.316}, "sites": [["K", "8h", 0.2043, 0.4081, 0], ["Pd", "2a", 0, 0, 0], ["O", "8h", 0.0763, 0.763, 0]], "relaxed_in": "r²SCAN", "starting_structure": "a calculated one, made by putting other elements into a structure from the Materials Project or the Crystallography Open Database and relaxing it with the learned potential PET-OMat"}, "values": {"plasma_frequency_eV": 1.02, "rms_fermi_velocity_1e5_m_per_s": 1.22, "resistivity_times_mean_free_path_1e-16_ohm_m2": 58.4, "lowest_plasma_frequency_eV": 0.24, "highest_plasma_frequency_eV": 1.73, "resistivity_times_mean_free_path_along_best_axis_1e-16_ohm_m2": 20.2, "resistivity_times_mean_free_path_along_worst_axis_1e-16_ohm_m2": null, "spin_polarisation_of_current_percent": -100}, "ground_state": {"method": "r²SCAN", "program": "dft", "energy_above_hull_meV_per_atom": 42, "magnetic_order": "ferromagnetic"}, "notes_on_the_results": {"notes": ["The plasma frequency is 0.24 eV in the ab plane and 1.73 along c, with a root mean square of 1.02.", "The resistivity times λ is 1000 × 10⁻¹⁶ Ω m² in the ab plane and 20.2 along c, with a harmonic mean of 58.4. A product of over 999 isn't given as a value, since it is only rough, and the k-mesh's noise can make it far too low.", "The mean plasma frequency is 0.00 eV for the majority spin and 1.02 eV for the minority spin, which add in squares. In these sums the two spins have 0.00 and 0.48 states per eV and atom. With one relaxation time, the current's spin polarisation is 100%, in favour of the minority spin.", "Its free electrons move almost only along one direction. Such a metal often opens a gap by a Peierls distortion, which needs a larger cell or less symmetry than the relaxation allows.", "The remaining notes are on the crystal's structure and ground state.", "The Pd ions lie on a symmetry axis and, by a rough count from the net moment, may have their d level partly filled. Uniform strains that split it led to no clearly lower state, but no run started from a Jahn–Teller distortion that alternates from ion to ion. So r²SCAN could have missed a gap that needs such a distortion, or an order of the orbitals or charges."]}, "run_times": {"this_property": ["r²SCAN single point with band energies, 5 runs (9 atoms, 768 k-points, spin-polarised): from 12 s (bands at 75 k-points) to 36 s (bands at 320 k-points) on 16 vCPUs (Intel Xeon), summing to 1.9 min.", "BoltzTraP2, band interpolation and Boltzmann transport, 3 runs (9 atoms, 4 bands): from 3 s (75 irreducible k-points) to 4 s (537 irreducible k-points) on 4 vCPUs (AMD EPYC), summing to 10 s.", "Together these used 31 vCPU-minutes."]}}